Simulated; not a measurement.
{"material": "amorphous Si₅₅H₃₃C₁₂ at 1.803 g/cm³", "family": "covalent amorphous films", "design": {"base": "Si", "second": "H", "second_percent": 33, "third": "C", "third_percent": 12, "fourth": null, "fourth_percent": 0, "packing": 82}, "nominal_atomic_percent": {"C": 12.0, "H": 33.0, "Si": 55.0}, "method": "One cell of this glass, which learned potentials quenched from the melt and DFT then relaxed. One cell's values scatter about the glass's. Springs hindered gas molecules from forming while it was hot, and where there is Si they also hinder any O from bonding to C or H. The density is an input. So fast a quench leaves far more dangling bonds than a real film has, and the composition may really crystallise or unmix. VASP then calculated the cells in r²SCAN+rVV10 at one k-point, without spin. A cell counts as relaxed if no force is over 0.15 eV/Å. A learned potential proposes how the ions follow a strain or a field, and directions in which it slides are pinned. That can leave one cell's modulus a fifth too high. The moduli are Voigt's averages, an upper bound. Neighbours are counted within 0.4 Å of the sum of their covalent radii but not across four-membered rings, and their means are over the atoms other than hydrogen. The mean bond length averages each kind of bond's median, and leaves out bonds to hydrogen. The formation energy is from the elements' crystals and molecules, whose runs had their own cutoff and k-meshes, with no correction. The electrons' responses are plain r²SCAN's. The spectrum is of independent electrons on a finer mesh, with the empty bands raised by HSE06's shift. The index is at 633 nm, from ε∞ in a finite field, with that spectrum's dispersion. A defect's absorption can pull a cell's index below √ε∞.", "check_against_measurements": {"summary": "Against measurements on deposited films, at their measured densities, this method's mean error, and its root-mean-square error in a change, were: Young's modulus 15% high and 31% (9 cases, and 4 with no value); index 31% high and 76% (10 cases, and 7 with no value); dielectric constant κ 4% low and 23% (13 cases, and 1 with no value). Over amorphous materials of all sorts, they were 1% high and 2% for 50 bond lengths, and 1% high and 13% for 53 coordination numbers. The index did no better than predicting no change. No formation energy or thermal conductivity was compared.", "properties": {"Young's modulus": {"bar": "missed, with an error in a change of 31%, against a bar of 22% and 143% for predicting no change", "least_change_taken_as_resolved": "37%"}, "dielectric constant κ": {"bar": "missed, with an error in a change of 23%, against a bar of 15% and 40% for predicting no change", "least_change_taken_as_resolved": "27%"}, "mean bond length": {"bar": "missed, with an error in a change of 2.7% among films, against a bar of 2% and 22% for predicting no change", "least_change_taken_as_resolved": "4%"}, "mean coordination number": {"bar": "missed, with an error in a change of 13% (15% among films), against a bar of 10% and 69% for predicting no change", "least_change_taken_as_resolved": "17%"}}, "failed": {"refractive index": "an error in a change of 76%, against a bar of 3.5% and 18% for predicting no change"}}, "caution": "Some of these results are doubtful; see the notes after them.", "atoms_in_the_cell": {"C": 15, "H": 42, "Si": 70}, "density_g_per_cm3": 1.803, "youngs_modulus_gpa": 60.172, "mean_coordination": 3.906, "mean_bond_length_angstrom": 2.293, "formation_energy_ev_per_atom": 0.149, "pressure_gpa": -0.965, "bulk_modulus_gpa": 33.693, "shear_modulus_gpa": 25.023, "hse06_gap_between_levels_at_gamma_ev": 0.695, "failures": ["It gave no response to a field. Its ε∞ was very uneven or far too large, as a level in the gap can make it, and is left out."], "structure_from_the_learned_potential": {"cubic_cell_side_angstrom": 12.632, "positions_angstrom": {"C": [[8.599, 6.915, 5.291], [8.065, 6.642, 3.89], [0.184, 8.535, 4.193], [11.513, 9.519, 12.509], [5.195, 7.07, 10.454], [0.241, 7.899, 5.367], [9.061, 9.09, 11.804], [9.341, 6.815, 8.418], [8.968, 7.26, 2.83], [9.284, 9.608, 10.399], [0.46, 7.944, 2.859], [4.315, 7.879, 11.078], [6.969, 9.702, 6.585], [10.245, 9.13, 0.077], [10.906, 11.612, 2.467]], "H": [[7.401, 11.339, 11.777], [10.723, 11.637, 3.54], [8.005, 11.594, 3.97], [6.484, 8.758, 6.84], [9.093, 8.332, 3.023], [12.547, 9.59, 4.198], [11.616, 10.815, 2.258], [5.796, 7.839, 2.003], [7.07, 7.088, 3.797], [4.897, 7.025, 5.059], [8.734, 7.987, 5.451], [9.665, 10.632, 10.429], [8.562, 7.133, 1.823], [1.072, 8.617, 2.253], [8.363, 9.611, 9.809], [1.765, 6.469, 9.217], [10.022, 8.79, 1.085], [12.168, 7.767, 2.298], [9.822, 6.809, 9.393], [10.65, 9.43, 6.486], [7.93, 6.539, 6.068], [8.282, 7.045, 8.536], [0.983, 6.991, 2.943], [8.7, 8.048, 11.762], [9.809, 7.56, 7.777], [2.984, 9.348, 3.773], [6.325, 9.296, 12.304], [5.164, 10.253, 1.388], [2.717, 8.212, 7.454], [9.962, 6.806, 2.843], [12.112, 9.432, 0.782], [7.767, 10.376, 1.368], [9.451, 5.831, 7.965], [9.577, 6.448, 5.441], [0.52, 6.04, 7.277], [12.173, 7.634, 9.234], [10.004, 8.992, 9.868], [0.028, 8.504, 6.245], [9.969, 11.377, 1.961], [7.97, 9.708, 7.019], [7.061, 9.761, 5.5], [5.639, 7.428, 9.52]], "Si": [[1.573, 12.509, 3.955], [3.368, 1.102, 4.915], [0.583, 6.132, 5.796], [0.104, 12.46, 10.8], [3.602, 2.431, 11.497], [7.609, 2.845, 12.067], [9.828, 3.659, 4.483], [7.292, 3.822, 1.574], [7.66, 4.301, 10.218], [3.453, 0.275, 8.968], [1.892, 5.771, 12.342], [7.896, 4.761, 3.653], [5.765, 0.8, 1.761], [2.652, 11.871, 0.409], [11.25, 10.259, 7.573], [5.356, 4.924, 0.658], [8.333, 0.761, 9.384], [9.899, 0.607, 5.944], [5.948, 11.139, 7.228], [12.442, 3.047, 12.125], [4.476, 5.924, 4.138], [9.902, 12.145, 8.052], [12.294, 0.595, 5.273], [7.752, 2.822, 8.253], [2.573, 2.983, 6.112], [2.273, 9.256, 8.429], [11.354, 0.987, 12.226], [11.876, 0.534, 8.763], [2.483, 2.615, 2.239], [12.026, 4.38, 4.772], [7.59, 9.991, 12.586], [3.739, 4.02, 9.824], [4.695, 6.838, 1.852], [9.496, 1.851, 11.13], [7.853, 1.631, 2.5], [2.395, 11.412, 7.49], [3.251, 7.687, 0.037], [0.271, 2.696, 6.144], [7.999, 0.358, 4.521], [5.702, 1.472, 12.13], [0.037, 10.091, 11.158], [10.022, 4.19, 11.022], [0.19, 11.916, 7.058], [5.096, 11.257, 9.416], [5.803, 3.934, 4.544], [10.128, 2.411, 2.411], [4.459, 11.473, 1.877], [12.62, 9.046, 9.073], [5.903, 2.699, 6.76], [1.311, 0.622, 1.798], [2.183, 9.785, 12.11], [6.24, 0.484, 6.064], [2.435, 5.052, 4.828], [11.574, 0.629, 1.845], [9.665, 2.803, 6.797], [2.368, 0.515, 11.053], [0.182, 4.833, 1.018], [1.674, 5.257, 10.073], [4.063, 11.596, 5.852], [3.255, 10.818, 3.824], [3.903, 2.552, 7.997], [12.207, 4.124, 10.003], [3.68, 9.492, 10.313], [11.696, 2.778, 8.118], [4.597, 2.214, 3.279], [3.218, 3.972, 0.521], [10.566, 4.19, 0.73], [1.012, 4.164, 3.122], [5.581, 5.289, 10.878], [6.58, 12.494, 10.669]]}}, "structure_relaxed_by_dft": {"cubic_cell_side_angstrom": 12.632, "positions_angstrom": {"C": [[8.301, 6.848, 5.428], [8.128, 6.642, 3.925], [0.23, 8.587, 4.187], [11.637, 9.442, 12.511], [5.155, 7.09, 10.37], [0.232, 7.936, 5.356], [9.182, 8.899, 11.919], [9.398, 6.857, 8.449], [9.372, 7.122, 3.178], [9.282, 9.593, 10.572], [0.534, 7.988, 2.86], [4.305, 7.939, 10.993], [6.989, 9.872, 6.626], [10.423, 8.908, 0.102], [10.9, 11.596, 2.406]], "H": [[8.026, 10.962, 0.835], [10.682, 11.624, 3.476], [7.9, 11.664, 3.901], [6.437, 8.932, 6.726], [9.522, 8.199, 3.33], [12.608, 9.65, 4.188], [11.642, 10.816, 2.22], [5.742, 7.892, 1.97], [7.253, 7.2, 3.565], [4.883, 7.085, 4.948], [8.533, 7.894, 5.654], [9.599, 10.636, 10.694], [9.299, 6.93, 2.104], [1.142, 8.663, 2.246], [8.321, 9.605, 10.048], [1.708, 6.534, 9.183], [10.298, 8.434, 1.078], [12.244, 7.784, 2.296], [9.777, 6.916, 9.468], [10.587, 9.379, 6.498], [7.409, 6.566, 5.998], [8.331, 7.091, 8.439], [1.079, 7.044, 2.956], [8.871, 7.845, 11.784], [9.932, 7.562, 7.811], [2.999, 9.377, 3.675], [6.492, 9.423, 12.32], [5.152, 10.319, 1.298], [2.695, 8.322, 7.372], [10.27, 6.612, 3.548], [12.299, 9.333, 0.739], [7.767, 8.722, 1.615], [9.548, 5.843, 8.074], [9.138, 6.248, 5.801], [0.438, 6.028, 7.234], [12.187, 7.655, 9.175], [10.007, 9.092, 9.925], [12.623, 8.527, 6.24], [9.984, 11.324, 1.871], [7.904, 9.801, 7.224], [7.268, 9.999, 5.576], [5.619, 7.435, 9.435]], "Si": [[1.528, 12.543, 3.865], [3.342, 1.131, 4.854], [0.523, 6.148, 5.751], [0.054, 12.482, 10.728], [3.562, 2.477, 11.439], [7.545, 2.836, 11.959], [9.779, 3.65, 4.44], [7.307, 3.889, 1.474], [7.598, 4.331, 10.134], [3.389, 0.346, 8.896], [1.846, 5.811, 12.279], [7.861, 4.789, 3.597], [5.712, 0.876, 1.633], [2.637, 11.941, 0.331], [11.161, 10.271, 7.551], [5.327, 4.962, 0.586], [8.16, 0.766, 9.34], [9.836, 0.625, 5.908], [5.913, 11.285, 7.237], [12.416, 3.059, 12.065], [4.412, 5.997, 4.031], [9.792, 12.158, 8.029], [12.235, 0.613, 5.207], [7.708, 2.841, 8.17], [2.529, 3.017, 6.032], [2.251, 9.327, 8.39], [11.292, 1.018, 12.139], [11.809, 0.517, 8.679], [2.417, 2.663, 2.157], [11.972, 4.4, 4.698], [7.785, 9.567, 0.395], [3.663, 4.069, 9.757], [4.661, 6.887, 1.762], [9.443, 1.877, 11.014], [7.807, 1.684, 2.405], [2.349, 11.478, 7.428], [3.218, 7.732, 12.594], [0.231, 2.711, 6.068], [7.932, 0.429, 4.447], [5.664, 1.439, 11.973], [0.046, 10.117, 11.12], [9.961, 4.221, 10.931], [0.128, 11.891, 6.971], [5.114, 11.446, 9.442], [5.732, 3.999, 4.43], [10.111, 2.431, 2.333], [4.446, 11.536, 1.799], [12.597, 9.083, 9.031], [5.84, 2.837, 6.675], [1.258, 0.669, 1.699], [2.212, 9.861, 12.021], [6.207, 0.614, 6.046], [2.394, 5.086, 4.761], [11.521, 0.624, 1.754], [9.628, 2.833, 6.747], [2.304, 0.573, 10.981], [0.119, 4.879, 0.946], [1.612, 5.298, 10.009], [4.023, 11.636, 5.792], [3.228, 10.854, 3.744], [3.844, 2.604, 7.939], [12.152, 4.146, 9.945], [3.722, 9.593, 10.227], [11.658, 2.784, 8.057], [4.535, 2.245, 3.196], [3.185, 4.026, 0.456], [10.509, 4.224, 0.634], [0.969, 4.215, 3.052], [5.508, 5.302, 10.795], [6.766, 12.281, 10.865]]}}, "notes_on_the_results": {"known_limit": "A later test found that the cells of amorphous Si₅₅H₃₃C₁₂ at 1.803 g/cm³ (a packing of 82) have partly unmixed. On average, Si is 95% of the atoms in a cell's richer half and 26% in the other, where a random mix would give about 62% and 48%. The means over the cells may therefore depend on their size, and needn't be a uniform film's. "}, "run_times": ["melt and quenches on learned NEPs in LAMMPS, and an anneal on PET-MAD-S 1.6, 6 runs (127 to 133 atoms): 5,461 to 6,520 s each on 4 vCPUs (AMD EPYC).", "r²SCAN+rVV10 relaxation in VASP, 6 runs (127 to 133 atoms): 560 to 2,301 s each on 16 vCPUs (AMD EPYC, Intel Xeon).", "r²SCAN response to a field in VASP, with no result, 3 runs: 75 to 118 s each on 16 vCPUs (AMD EPYC, Intel Xeon).", "r²SCAN+rVV10 elastic constants in VASP, 6 runs (127 to 133 atoms): 849 to 2,560 s each on 16 vCPUs (AMD EPYC, Intel Xeon).", "HSE06 levels in VASP, 4 runs (127 to 133 atoms): 121 to 792 s each on 16 vCPUs (AMD EPYC).", "r²SCAN optical spectrum in VASP, 4 runs (127 to 133 atoms): 555 to 1,200 s each on 16 vCPUs (AMD EPYC, Intel Xeon).", "r²SCAN response to a field in VASP (127 atoms): 2,086 s on 16 vCPUs (AMD EPYC).", "r²SCAN+rVV10 force constants in VASP (127 atoms): 851 s on 16 vCPUs (AMD EPYC)."]}